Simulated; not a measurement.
{"formula": "Zn4TlP3", "space_group": "R-3m", "property": "Bader charges", "method": {"name": "r²SCAN, with Bader's analysis of the density", "program": "our DFT code", "known_error": "In our tests on over 100 crystals, our DFT code's and VASP's mean charges of an element differed by 0.01 e in the median, and by about 0.3 e at most, in perchlorates, where our DFT code's match a calculation with all the electrons."}, "notes": ["Sites are numbered by element in the order of the structure's list, and are given only where an element's atoms differ by 0.05 e or more.", "A Bader charge is not an oxidation state: in a salt it's usually smaller, and in an alloy it also counts how the atoms share the space.", "Our own script averages the atoms' charges, and gives any maximum of the density on a bond between two like atoms of a non-metal or metalloid to those atoms.", "Electrons between the atoms, as in an electride, count as an atom's unless the density has a maximum there.", "The values leave out spin–orbit coupling."], "values": {"mean_charges_e": {"Zn": 0.66, "Tl": 0.52, "P": -1.05}, "charges_of_unlike_sites_e": {"P1": -1.17, "P2": -1.0}, "mean_basin_volumes_Å3": {"Zn": 14.3, "Tl": 29.2, "P": 24.6}}, "structure": {"cell": {"a": 4.002, "c": 34.676}, "sites": [["Zn", "6c", 0, 0, 0.1961], ["Zn", "6c", 0, 0, 0.4124], ["Tl", "3a", 0, 0, 0], ["P", "3b", 0, 0, 0.5], ["P", "6c", 0, 0, 0.2643]], "relaxed_in": "r²SCAN", "starting_structure": "a calculated one, made by putting other elements into a structure from the Materials Project or the Crystallography Open Database and relaxing it with the learned potential PET-OMat"}, "ground_state": {"method": "r²SCAN", "program": "our DFT code", "energy_above_hull_meV_per_atom": 37, "magnetic_order": "none"}, "run_times": {"this_property": ["Our DFT code, r²SCAN single point with Bader charges (8 atoms, 675 k-points): 25 s on 4 vCPUs (Intel Xeon)."]}}